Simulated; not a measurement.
{"material": "amorphous SiO₂/largely crystalline HfO₂ with an oxide layer of 50% Ba and 50% La", "family": "dipole layers between amorphous silica and largely crystalline hafnia", "design": {"dopant": "Ba", "codopant": "La", "share": 50}, "added_cations_1e14_per_cm2": {"Ba": 3.63, "La": 3.63}, "method": "Learned potentials made this structure. NEP89 quenched the two films, and PET-MAD relaxed them, and then, with every mass set to 25 u, melted the middle of the stack at 5000 K, held it at 3200 K for 4.5 ps, cooled it to 1400 K in 9 ps and then to 100 K, and relaxed it. r²SCAN at 500 eV (PAW, Γ point, dipole correction) then relaxed it for up to 12 steps, towards 0.12 eV/Å. Atoms tagged 0 stayed where the potentials put them, and those tagged 2 moved as one body. The undoped stacks' and crystalline oxides' values were calculated beforehand in the DFT code, with the same PAW files. A threshold shift is the vacuum step of a blank, which is the same stack with a layer of HfO₂, less this stack's.", "check_against_measurements": "This method missed its check: for six elements, differences between mean shifts were 0.32 V off, where 0.25 was allowed and predicting no change gives 0.44. That supports a large change's direction, and not its size. The other quantities are unchecked. No measured shift was compared for Ba.", "limits": "There is no silicon channel, gate metal or fixed charge, and the layer was put at the interface by hand. The potentials have no explicit long-range electrostatics. PET-MAD's energies favour large dipoles more than r²SCAN's do, so it probably exaggerates differences between layers. The slab's free faces can set its gap. The melt's height is fixed by an assumed volume for each oxide, which the added thickness mostly repeats.", "note": "This is one small glass. Its step scatters from glass to glass by 0.6 to 1.2 V, depending on the layer, so only the mean of many is a prediction. A state's shares are as the DFT code divides it among the atoms, and another division would give other shares.", "zero_of_the_shifts": "The blank only adds HfO₂ to HfO₂, which should shift nothing, yet its vacuum step lies 0.26 ± 0.05 V from that of the stack with no layer, for an unknown cause. So the zero of these shifts is unsure by about that much, and those from the blank were mostly more negative than the measured ones.", "threshold_shift_of_all_cells_V": {"mean": -1.017, "standard_error": 0.071, "cells": 128, "mean_from_the_stack_with_no_layer": -0.752}, "r2SCAN": {"vacuum_step_hafnia_less_silica_eV": -0.903, "slab_gap_eV": 4.139, "highest_filled_state_shares": {"Si": 0.0, "O": 0.94, "Hf": 0.04, "La": 0.02, "Ba": 0.0}, "lowest_empty_state_shares": {"Si": 0.09, "O": 0.59, "Hf": 0.06, "La": 0.18, "Ba": 0.08}, "threshold_shift_V": -0.892, "largest_force_left_eV_per_angstrom": 0.093, "dopants": {"Ba": {"effective_coordination_number": 4.9, "oxygen_bond_angstrom": 2.67, "share_of_its_oxygens_on_Si": 0.35, "share_of_its_oxygens_on_Hf": 0.59}, "La": {"effective_coordination_number": 5.87, "oxygen_bond_angstrom": 2.455, "share_of_its_oxygens_on_Si": 0.11, "share_of_its_oxygens_on_Hf": 0.84}}, "Si_O_Si_bridges": 47, "oxygens_on_one_Si": 3, "O_O_bonds": 0}, "structure_from_the_learned_potentials": {"cell_angstrom": [10.5, 10.5, 30.0], "elements": "Si O O Si O O Si O O O O O O O O O O O Si Si O Si O O O O Si Si O O Si O O Si Si O Si O Si Si O O O O Si Si O O O O O O O Si Si O O O Si Si Si O O Si O O O Si O O O Si O O O O Hf O O O O Hf O O O O Hf O O O O O O Hf O Hf O O Hf O O O O Hf Hf Hf Hf Hf O Hf Hf Hf Hf O Hf Hf Hf O Hf O O O O Hf O Hf O O O O O O O O O O Hf O O Hf O Hf O O O La La O O La Ba Ba Ba O O O Ba O O La O O", "tags": "001001101000110110010000100110111011001001111000011011011100100101110101111211211112112222121222212212221121211121221122111221112212122211222112111111111111111111", "positions_angstrom": [[9.808, 4.388, 6.268], [6.827, 3.411, 8.062], [9.286, 6.649, 12.303], [0.954, 9.727, 6.716], [6.502, 7.398, 5.72], [4.931, 7.016, 10.107], [2.979, 4.526, 9.455], [2.878, 5.903, 8.624], [8.469, 7.623, 10.05], [0.759, 0.532, 5.73], [5.803, 4.938, 6.272], [9.678, 7.114, 7.723], [3.246, 5.437, 13.75], [4.342, 1.103, 11.85], [9.866, 4.404, 7.883], [2.803, 8.282, 9.379], [9.603, 1.132, 12.193], [4.779, 7.23, 7.557], [6.358, 0.833, 6.704], [8.569, 0.167, 11.387], [8.28, 4.0, 5.874], [10.03, 7.358, 6.16], [0.396, 3.266, 5.775], [7.738, 0.859, 7.602], [6.4, 4.49, 10.47], [0.888, 8.255, 6.034], [6.811, 3.658, 6.465], [9.495, 7.851, 11.287], [2.503, 9.802, 11.517], [4.859, 0.7, 7.42], [0.027, 4.017, 9.315], [2.77, 7.348, 11.946], [6.272, 2.899, 12.521], [3.263, 0.778, 7.854], [5.849, 3.475, 9.336], [2.99, 4.808, 11.082], [3.914, 7.117, 8.9], [10.159, 9.804, 7.738], [5.864, 1.643, 11.574], [6.037, 6.415, 6.915], [4.265, 3.652, 8.881], [8.435, 4.327, 12.265], [5.957, 1.993, 10.014], [1.614, 3.744, 9.119], [2.525, 5.756, 12.352], [0.844, 1.93, 6.58], [7.196, 6.24, 8.073], [6.655, 10.052, 5.722], [10.175, 5.834, 5.594], [1.699, 1.709, 11.57], [0.94, 5.685, 12.706], [2.39, 1.992, 7.143], [10.233, 5.176, 10.417], [2.94, 0.804, 11.048], [7.415, 8.677, 6.117], [8.825, 9.18, 11.99], [10.071, 2.688, 10.18], [3.168, 0.905, 9.47], [9.21, 0.554, 8.249], [8.287, 7.394, 8.492], [0.158, 2.265, 11.633], [6.299, 2.237, 5.859], [8.869, 8.301, 5.472], [2.128, 8.356, 10.828], [10.222, 1.77, 7.78], [6.192, 5.632, 12.917], [7.005, 0.466, 11.83], [6.813, 4.462, 12.071], [7.6, 8.695, 7.759], [8.899, 0.259, 9.82], [2.43, 9.941, 7.384], [9.958, 5.088, 12.07], [2.834, 2.662, 19.814], [6.059, 0.061, 20.817], [6.26, 5.385, 20.972], [6.264, 8.984, 24.516], [0.656, 1.186, 16.9], [9.565, 7.867, 20.678], [2.765, 8.987, 24.518], [7.716, 4.13, 16.275], [9.92, 0.178, 20.807], [9.809, 9.256, 19.254], [1.349, 3.024, 17.35], [4.51, 6.581, 22.514], [6.578, 7.488, 19.681], [5.851, 1.608, 16.078], [4.508, 2.583, 24.09], [9.762, 6.545, 24.475], [1.012, 9.306, 22.705], [2.762, 3.732, 24.528], [0.518, 5.731, 15.967], [6.259, 1.29, 24.461], [5.878, 2.477, 19.536], [2.762, 10.421, 22.985], [1.004, 1.335, 22.505], [6.264, 10.422, 22.988], [4.508, 1.331, 22.504], [9.335, 1.842, 17.071], [9.763, 10.425, 22.991], [9.764, 8.989, 24.523], [9.827, 5.264, 20.902], [4.513, 9.304, 22.699], [8.012, 1.334, 22.509], [4.514, 7.837, 24.095], [1.075, 1.507, 20.412], [4.459, 1.355, 20.35], [1.009, 2.583, 24.095], [2.715, 4.23, 18.46], [6.257, 3.732, 24.518], [0.785, 6.558, 20.444], [6.09, 9.306, 19.102], [8.082, 6.205, 20.23], [8.015, 7.838, 24.095], [10.494, 9.147, 17.096], [6.26, 5.172, 22.994], [2.761, 5.173, 23.0], [4.649, 6.467, 20.336], [1.268, 5.58, 18.624], [1.013, 7.839, 24.1], [9.76, 1.293, 24.466], [5.709, 8.981, 17.136], [2.764, 0.158, 20.829], [7.984, 10.032, 18.924], [9.762, 5.175, 23.001], [8.015, 6.583, 22.513], [0.65, 7.218, 17.287], [2.734, 0.119, 16.73], [4.13, 8.281, 19.565], [8.013, 4.057, 22.708], [8.016, 9.306, 22.703], [2.729, 5.686, 20.827], [2.762, 6.544, 24.471], [4.389, 9.44, 14.66], [2.758, 1.29, 24.456], [1.011, 4.059, 22.713], [6.265, 6.542, 24.466], [4.751, 0.004, 16.281], [10.202, 2.725, 19.773], [4.507, 4.054, 22.703], [8.01, 2.586, 24.095], [9.759, 3.734, 24.527], [2.728, 9.404, 18.52], [1.041, 0.261, 18.806], [1.008, 6.586, 22.517], [9.474, 6.834, 18.437], [1.745, 4.008, 14.987], [9.59, 4.255, 17.705], [2.576, 7.934, 17.049], [1.25, 8.201, 19.327], [8.078, 1.84, 20.142], [5.807, 7.907, 12.096], [8.089, 2.215, 14.755], [1.9, 9.603, 14.395], [0.144, 3.515, 12.64], [0.509, 8.216, 10.834], [4.461, 0.208, 18.636], [4.574, 6.795, 15.887], [0.932, 1.509, 14.977], [4.46, 5.298, 18.735], [5.975, 3.628, 17.508], [7.842, 4.525, 19.094], [3.521, 4.284, 16.592]]}, "structure_after_r2SCAN": {"cell_angstrom": [10.5, 10.5, 30.0], "elements": "Si O O Si O O Si O O O O O O O O O O O Si Si O Si O O O O Si Si O O Si O O Si Si O Si O Si Si O O O O Si Si O O O O O O O Si Si O O O Si Si Si O O Si O O O Si O O O Si O O O O Hf O O O O Hf O O O O Hf O O O O O O Hf O Hf O O Hf O O O O Hf Hf Hf Hf Hf O Hf Hf Hf Hf O Hf Hf Hf O Hf O O O O Hf O Hf O O O O O O O O O O Hf O O Hf O Hf O O O La La O O La Ba Ba Ba O O O Ba O O La O O", "tags": "001001101000110110010000100110111011001001111000011011011100100101110101111211211112112222121222212212221121211121221122111221112212122211222112111111111111111111", "positions_angstrom": [[9.808, 4.388, 6.268], [6.827, 3.411, 8.062], [9.271, 6.625, 12.315], [0.954, 9.727, 6.716], [6.502, 7.398, 5.72], [4.918, 7.007, 10.106], [2.963, 4.502, 9.406], [2.878, 5.903, 8.624], [8.474, 7.601, 10.05], [0.759, 0.532, 5.73], [5.803, 4.938, 6.272], [9.678, 7.114, 7.723], [3.25, 5.24, 13.625], [4.35, 1.077, 11.852], [9.866, 4.404, 7.883], [2.783, 8.269, 9.336], [9.631, 1.089, 12.103], [4.779, 7.23, 7.557], [6.358, 0.833, 6.704], [8.575, 0.119, 11.347], [8.28, 4.0, 5.874], [10.03, 7.358, 6.16], [0.396, 3.266, 5.775], [7.738, 0.859, 7.602], [6.374, 4.459, 10.515], [0.888, 8.255, 6.034], [6.811, 3.658, 6.465], [9.5, 7.814, 11.29], [2.518, 9.748, 11.486], [4.859, 0.7, 7.42], [0.03, 4.006, 9.299], [2.776, 7.263, 11.874], [6.297, 2.832, 12.533], [3.263, 0.778, 7.854], [5.848, 3.469, 9.349], [2.962, 4.718, 11.026], [3.914, 7.117, 8.9], [10.159, 9.804, 7.738], [5.874, 1.609, 11.563], [6.037, 6.415, 6.915], [4.265, 3.652, 8.881], [8.46, 4.294, 12.2], [5.955, 1.974, 10.004], [1.604, 3.728, 9.043], [2.508, 5.666, 12.282], [0.844, 1.93, 6.58], [7.196, 6.24, 8.073], [6.655, 10.052, 5.722], [10.175, 5.834, 5.594], [1.726, 1.698, 11.516], [0.929, 5.699, 12.605], [2.39, 1.992, 7.143], [10.229, 5.16, 10.393], [2.954, 0.752, 11.047], [7.415, 8.677, 6.117], [8.828, 9.15, 11.985], [10.077, 2.661, 10.135], [3.189, 0.876, 9.468], [9.21, 0.554, 8.249], [8.287, 7.394, 8.492], [0.182, 2.233, 11.574], [6.299, 2.237, 5.859], [8.869, 8.301, 5.472], [2.134, 8.313, 10.793], [10.222, 1.77, 7.78], [6.217, 5.528, 13.012], [7.019, 0.425, 11.795], [6.839, 4.387, 12.113], [7.6, 8.695, 7.759], [8.881, 0.2, 9.789], [2.43, 9.941, 7.384], [9.961, 5.057, 12.052], [3.08, 1.864, 19.386], [6.305, -0.743, 20.356], [6.496, 4.63, 20.523], [6.507, 8.181, 24.057], [0.908, 0.516, 16.533], [9.805, 7.096, 20.237], [3.009, 8.184, 24.059], [7.947, 3.403, 15.868], [10.16, -0.61, 20.359], [10.044, 8.48, 18.808], [1.598, 2.338, 16.941], [4.754, 5.778, 22.054], [6.822, 6.702, 19.176], [6.029, 0.915, 15.701], [4.752, 1.781, 23.631], [10.005, 5.742, 24.016], [1.256, 8.503, 22.246], [3.006, 2.929, 24.068], [0.708, 4.938, 15.588], [6.503, 0.488, 24.002], [6.107, 1.694, 19.104], [3.006, 9.618, 22.525], [1.248, 0.533, 22.046], [6.508, 9.619, 22.529], [4.752, 0.528, 22.045], [9.56, 1.087, 16.803], [10.007, 9.622, 22.532], [10.007, 8.186, 24.063], [10.069, 4.488, 20.442], [4.757, 8.501, 22.24], [8.256, 0.532, 22.049], [4.757, 7.035, 23.635], [1.324, 0.716, 19.983], [4.716, 0.557, 19.906], [1.253, 1.78, 23.636], [2.976, 3.496, 18.113], [6.5, 2.929, 24.058], [1.012, 5.786, 20.0], [6.347, 8.53, 18.628], [8.313, 5.435, 19.798], [8.258, 7.035, 23.636], [10.703, 8.348, 16.629], [6.504, 4.369, 22.535], [3.004, 4.37, 22.541], [4.904, 5.722, 19.9], [1.521, 4.828, 18.191], [1.256, 7.037, 23.641], [10.004, 0.49, 24.006], [6.018, 8.296, 16.642], [3.01, -0.655, 20.35], [8.232, 9.265, 18.463], [10.006, 4.372, 22.542], [8.259, 5.781, 22.054], [0.896, 6.453, 16.858], [2.927, -0.579, 16.356], [4.39, 7.523, 19.105], [8.256, 3.255, 22.248], [8.26, 8.504, 22.243], [2.98, 4.865, 20.349], [3.006, 5.742, 24.012], [4.589, 8.819, 14.234], [3.002, 0.487, 23.996], [1.255, 3.256, 22.254], [6.509, 5.739, 24.006], [4.953, -0.686, 15.898], [10.487, 1.96, 19.366], [4.751, 3.252, 22.243], [8.254, 1.783, 23.636], [10.003, 2.932, 24.068], [2.952, 8.648, 18.117], [1.249, -0.526, 18.371], [1.252, 5.783, 22.058], [9.719, 6.052, 18.015], [2.06, 3.309, 14.675], [9.836, 3.538, 17.306], [2.809, 7.217, 16.607], [1.482, 7.427, 18.883], [8.34, 1.052, 19.661], [5.909, 7.875, 12.1], [8.318, 1.375, 14.578], [1.997, 8.751, 14.224], [0.183, 3.472, 12.589], [0.511, 8.185, 10.834], [4.712, -0.569, 18.177], [4.962, 6.064, 15.45], [1.077, 0.839, 14.611], [4.715, 4.567, 18.307], [6.208, 2.938, 17.125], [8.068, 3.74, 18.689], [3.793, 3.523, 16.223]]}, "run_times": ["melt and quench of 2 cells with the learned potential PET-MAD, 64 runs (162 atoms): 1,986 to 5,332 s each on 4 vCPUs (AMD EPYC, Intel Xeon).", "r²SCAN relaxation, 128 runs (162 atoms): 138 to 1,000 s each on 16 vCPUs (AMD EPYC, Intel Xeon).", "HSE06 single point, 4 runs (162 atoms): 457 to 751 s each on 16 vCPUs (AMD EPYC)."]}